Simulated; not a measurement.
{"formula": "Sc5Zr5Bi6", "space_group": "Amm2", "property": "relaxed structure and formation energy", "method": {"name": "r²SCAN", "program": "dft", "known_error": "On compounds other than oxides and halides in our tests, it missed measured formation enthalpies by 0.06 eV per atom and volumes by 1.6% on average. Its competing phases and elements may have used any of our builds. Put on one zero, their energies agreed within 0.13 meV per atom in nine of ten, but about one magnetic run in fifty ended in another state."}, "notes": ["A learned potential took the relaxation's first steps, and DFT finished it. No distortion of lower symmetry was looked for, except any that an order of spins or orbitals brings, so the crystal may be unstable against one.", "The values with spin–orbit coupling rest on a further run, with no atom moved. All the others leave it out. In our tests on four compounds of Pb, formation energies lay 0.12 eV per atom below measured enthalpies on average without the coupling, and 0.03 below with it.", "The hull is built from a list of measured and predicted phases of these elements, in the same method. Most of those were relaxed by a learned potential and then loosely by DFT, which in a few left the potential's cell as it was.", "In our tests the cohesive energies of 22 transition metals missed by 0.4 eV per atom on average, and a compound carries its elements' errors in proportion.", "Without spin–orbit coupling, which lowers free atoms of Tl, Pb, Bi and Po, the cohesive energy is too high.", "The states at the Fermi level are averaged over about 0.1 eV.", "A label such as Sc1 counts that element's sites, in the structure's order.", "Our list of phases has no other structure of this formula, so none was compared."], "structure": {"cell": {"a": 5.915, "b": 15.058, "c": 8.701}, "sites": [["Sc", "2a", 0, 0, 0], ["Sc", "4d", 0, 0.1279, 0.3873], ["Sc", "4e", 0.5, 0.1292, 0.1317], ["Zr", "2b", 0.5, 0, 0.5224], ["Zr", "8f", 0.2505, 0.166, 0.7575], ["Bi", "2a", 0, 0, 0.6405], ["Bi", "2b", 0.5, 0, 0.8822], ["Bi", "4d", 0, 0.19, 0.0685], ["Bi", "4e", 0.5, 0.1915, 0.4485]], "relaxed_in": "r²SCAN", "before_relaxation": {"source": "a calculated one from the Alexandria database", "space_group": "Amm2", "cell": {"a": 5.945, "b": 15.097, "c": 8.733}, "sites": [["Sc", "2a", 0, 0, 0], ["Sc", "4d", 0, 0.1266, 0.3837], ["Sc", "4e", 0.5, 0.1278, 0.1312], ["Zr", "2b", 0.5, 0, 0.5181], ["Zr", "8f", 0.2503, 0.1661, 0.7555], ["Bi", "2a", 0, 0, 0.6398], ["Bi", "2b", 0.5, 0, 0.8781], ["Bi", "4d", 0, 0.191, 0.0655], ["Bi", "4e", 0.5, 0.1925, 0.4475]]}}, "values": {"formation_energy_eV_per_atom": -0.586, "energy_above_hull_meV_per_atom": 35, "cohesive_energy_eV_per_atom": 4.48, "band_gap_eV": 0.0, "states_at_fermi_level_per_eV_per_atom": 0.54, "unenhanced_sommerfeld_coefficient_mJ_per_K2_per_mol_of_atoms": 1.28, "density_g_per_cm3": 8.29, "volume_Å3_per_atom": 24.22, "magnetic_order": "none", "formation_energy_with_spin_orbit_eV_per_atom": -0.548, "band_gap_with_spin_orbit_eV": 0.0, "states_at_fermi_level_with_spin_orbit_per_eV_per_atom": 0.55, "dimensions_of_bonding": 3, "is_polar": true, "nearest_neighbours_Å": {"Sc–Bi": 2.91, "Zr–Bi": 2.95, "Zr–Zr": 2.95}, "neighbours": {"Sc1 and Sc3": "5 Bi at 2.91 to 3.14 Å, 4 Zr at 3.59 to 3.62 Å and 4 Sc at 3.70 to 3.72 Å", "Sc2": "5 Bi (2 at 2.93, 2 at 3.15 and 1 at 3.16 Å), 6 Zr (2 at 3.59, 2 at 3.62 and 2 at 3.72 Å) and 2 Sc at 3.70 Å", "Zr1": "5 Bi (2 at 2.95 and 3 at 3.13 Å), 4 Zr at 3.55 Å and 4 Sc at 3.72 Å", "Zr2": "3 Zr (1 at 2.95, 1 at 2.96 and 1 at 3.55 Å), 6 Bi at 3.08 to 3.11 Å and 5 Sc (3 at 3.59 and 2 at 3.62 Å)", "Bi1": "3 Sc (2 at 2.93 and 1 at 3.13 Å) and 6 Zr (4 at 3.08 and 2 at 3.13 Å)", "Bi2": "4 Sc (2 at 2.92 and 2 at 3.13 Å) and 5 Zr (4 at 3.10 and 1 at 3.13 Å)", "Bi3": "5 Sc at 2.92 to 3.16 Å and 4 Zr (2 at 3.10 and 2 at 3.11 Å)", "Bi4": "4 Sc (1 at 2.91, 1 at 3.13 and 2 at 3.15 Å) and 5 Zr (1 at 2.95 and 4 at 3.09 Å)"}, "shortest_distances_of_other_pairs_Å": {"Bi–Bi": 3.61}, "lowest_mixture_of_other_formulas": [{"formula": "ScBi", "space_group": "P6_3/mmc", "share_of_atoms": 0.438, "formation_energy_eV_per_atom": -0.85, "structure_is_from": "our own calculations"}, {"formula": "ScZr2Bi", "space_group": "Cmcm", "share_of_atoms": 0.375, "formation_energy_eV_per_atom": -0.455, "structure_is_from": "Alexandria"}, {"formula": "Zr2Bi", "space_group": "I4/mmm", "share_of_atoms": 0.188, "formation_energy_eV_per_atom": -0.416, "structure_is_by_analogy": true}], "energy_above_that_mixture_meV_per_atom": 35}, "notes_on_the_results": {"notes": ["The formation energy is relative to hcp Sc (ferromagnetic in r²SCAN, unlike the real metal; the moments lower that metal by about 40 meV per Sc atom), ω-Zr (lower in r²SCAN than its usual form) and rhombohedral Bi.", "No lower state came from starting with parallel or opposed spins."]}, "run_times": {"relaxation_and_ground_state": ["The learned potential PET-MAD, first guess at the structure, which DFT may not use (16 atoms): 12 s on 4 vCPUs (AMD EPYC).", "r²SCAN single point, 3 runs (16 atoms): from 21 s (80 k-points, light settings) to 30 s (24 k-points, spin-polarised) on 4 vCPUs (AMD EPYC), summing to 73 s.", "r²SCAN single point, 9 runs: from 13 s (16 atoms, 80 k-points, spin-polarised, light settings) to 49 s (32 atoms, 45 k-points, spin-polarised, light settings) on 16 vCPUs, summing to 3.5 min.", "r²SCAN relaxation (16 atoms, 120 k-points, 5 steps): 26 s on 16 vCPUs (AMD EPYC).", "r²SCAN single point with band energies (16 atoms, 120 k-points, bands at 118 k-points): 29 s on 16 vCPUs (AMD EPYC).", "r²SCAN single point with density of states (16 atoms, 60 k-points, 480-point k-mesh for the density of states): 21 s on 16 vCPUs (AMD EPYC).", "r²SCAN+SOC single point with density of states (16 atoms, 60 k-points, 480-point k-mesh for the density of states): 86 s on 16 vCPUs (AMD EPYC).", "Together these used 1.8 vCPU-hours."]}}